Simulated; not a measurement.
{"formula": "HgSbAs", "space_group": "R3m", "property": "Seebeck coefficient against doping and temperature", "of": {"carriers": "electrons"}, "method": {"name": "Boltzmann equation at a constant relaxation time, on r²SCAN's bands with spin–orbit coupling and without rVV10", "program": "The DFT code and BoltzTraP2 26.3.1", "known_error": "In our tests on six undoped semimetals at 300 K, it had the wrong sign in four, and missed the measured coefficients by 9 to 177 μV/K. In later tests with the DFT code on ScAs and WSi₂, whose bands overlap by over 1 eV, it had the right signs, and missed their small coefficients by up to 7 μV/K. Our only test on a doped crystal whose bands overlap by over 0.1 eV in r²SCAN was Cu₃SbSe₄, which is really a semiconductor, and there it missed measured coefficients by up to 340 μV/K."}, "notes": ["Each mass is that of one parabolic band with as many electrons and the same conductivity or Seebeck coefficient. Those are of the electrons alone, and count the undoped crystal's own among them.", "The values without an axis are for grains of all orientations side by side.", "While one sign of carrier conducts, the coefficient depends on how the relaxation time changes with energy, and not on its length. The second set of values has scattering in proportion to the density of states, which in doped crystals missed measurements by more, nearly always falling short, and sometimes had the wrong sign. Among undoped semimetals it had the measured sign in CoSi, NbP, NbAs, TaAs and ScAs, but on r²SCAN's bands not in Fe₂VAl.", "Doping only moves the Fermi level in the static crystal's bands, which is crude at 10²¹ per cm³. Phonon drag and polarons are left out, and whether the crystal can be so doped or so heated isn't calculated."], "caution": "Some of these results are doubtful; see the notes after them.", "values": {"net_doping_per_cm3": [1e+18, 1e+19, 1e+20, 1e+21], "seebeck_coefficient_microvolt_per_K": {"300 K": [-19, -19, -20, -22], "600 K": [-36, -36, -37, -40], "900 K": [-48, -48, -49, -54]}, "seebeck_coefficient_with_scattering_by_density_of_states_microvolt_per_K": {"300 K": [5, 5, 4, 3], "600 K": [14, 14, 13, 6], "900 K": [20, 20, 19, 10]}, "seebeck_coefficient_by_axis_microvolt_per_K": {"a": {"300 K": [-21, -21, -22, -23], "600 K": [-40, -40, -41, -43], "900 K": [-54, -55, -56, -59]}, "c": {"300 K": [-16, -16, -17, -19], "600 K": [-29, -29, -31, -35], "900 K": [-38, -39, -40, -46]}}, "conductivity_over_relaxation_time_1e18_per_ohm_m_s": {"300 K": [130, 130, 140, 190], "600 K": [130, 130, 140, 190], "900 K": [140, 140, 140, 190]}, "conductivity_over_relaxation_time_by_axis_1e18_per_ohm_m_s": {"a": {"300 K": [120, 120, 120, 170], "600 K": [120, 120, 120, 170], "900 K": [120, 120, 120, 170]}, "c": {"300 K": [160, 160, 170, 230], "600 K": [170, 170, 170, 220], "900 K": [170, 170, 170, 220]}}, "undoped_seebeck_coefficient_microvolt_per_K": {"300 K": -19, "600 K": -36, "900 K": -48}, "undoped_seebeck_coefficient_with_scattering_by_density_of_states_microvolt_per_K": {"300 K": 5, "600 K": 14, "900 K": 20}, "undoped_seebeck_coefficient_by_axis_microvolt_per_K": {"a": {"300 K": -21, "600 K": -40, "900 K": -54}, "c": {"300 K": -16, "600 K": -29, "900 K": -38}}, "undoped_conductivity_over_relaxation_time_1e18_per_ohm_m_s": {"300 K": 130, "600 K": 130, "900 K": 140}, "undoped_conductivity_over_relaxation_time_by_axis_1e18_per_ohm_m_s": {"a": {"300 K": 120, "600 K": 120, "900 K": 120}, "c": {"300 K": 160, "600 K": 170, "900 K": 170}}, "undoped_carriers_of_each_sign_per_cm3": {"300 K": 6.6e+20, "600 K": 6.9e+20, "900 K": 7.3e+20}, "fermi_level_above_the_conduction_band_bottom_eV": {"300 K": [0.42, 0.42, 0.43, 0.55], "600 K": [0.41, 0.41, 0.42, 0.54], "900 K": [0.39, 0.39, 0.4, 0.52]}, "conductivity_mass_in_electron_masses": {"300 K": [0.25, 0.25, 0.25, 0.28], "600 K": [0.25, 0.25, 0.26, 0.29], "900 K": [0.27, 0.27, 0.27, 0.3]}, "seebeck_mass_in_electron_masses": {"300 K": [1.1, 1.1, 1.1, 1.4], "600 K": [1.1, 1.1, 1.1, 1.4], "900 K": [1.1, 1.1, 1.1, 1.3]}, "highest_power_factor_over_relaxation_time_1e10_W_per_m_K2_s": {"300 K": 9.0, "600 K": 31, "900 K": 54}, "doping_at_that_power_factor_per_cm3": {"300 K": 1e+21, "600 K": 1e+21, "900 K": 1e+21}, "seebeck_coefficient_at_that_power_factor_microvolt_per_K": {"300 K": -22, "600 K": -40, "900 K": -54}, "overlap_of_these_bands_eV": 1.16}, "structure": {"cell": {"a": 3.864, "c": 19.985}, "sites": [["Hg", "3a", 0, 0, 0], ["Sb", "3a", 0, 0, 0.4699], ["As", "3a", 0, 0, 0.2113]], "relaxed_in": "r²SCAN+rVV10", "starting_structure": "a calculated one from the Alexandria database"}, "ground_state": {"method": "r²SCAN+rVV10", "program": "dft", "energy_above_hull_meV_per_atom": 75, "magnetic_order": "none"}, "notes_on_the_results": {"notes": ["The undoped crystal's own electrons and holes change the coefficient by 10 μV/K or more up to 10²¹ per cm³ at 300 K, up to 10²¹ at 600 K and up to 10²¹ at 900 K, and the second set's often at heavier doping and lower temperature too. Those values hang on the overlap, and on giving electrons and holes the same relaxation time. r²SCAN can close a real gap. HSE06 gives these bands no gap.", "The bands have an overlap of 1.16 eV, against an overlap of 1.01 eV without spin–orbit coupling. A narrow gap or an overlap can change much with the method, and these results with it.", "Within 0.3 eV of their bottom, the conduction bands have minima at the zone-boundary point k = (0, 0.5, 1) (3 valleys) and at a point near k = (0.3, 0.29, 0.01) (6 valleys, in one spin–orbit branch, 0.25 eV higher). Here k is in the reciprocal axes of the conventional cell. Valleys with a barrier of under 15 meV between them count as one. Where the coupling parts the spins, a valley that is named for a point may lie beside it.", "BoltzTraP2 interpolated the bands from 794 k-points that symmetry leaves distinct, and misses further points in and around the overlap by about 2 meV.", "If the real crystal has a gap, even HSE06 may leave it too narrow or closed, since the structure was relaxed without one, which can move the bonds that set it.", "The undoped values hang on the overlap, and the coefficient above all on the assumption that electrons and holes have the same relaxation time. At 300, 600 and 900 K the two sets disagree even in its sign, so the bands alone don't settle it.", "The highest power factor is sought among the dopings of 10¹⁷ to 10²¹ per cm³ that give the coefficient the carriers' own sign, and leave the Fermi level within 0.5 eV of the overlap. At 300, 600 and 900 K it is still rising at one of those limits. At 300, 600 and 900 K its coefficient is under 100 μV/K in size, so the carriers' own conduction of heat would leave a poor thermoelectric.", "The remaining notes are on the crystal's structure and ground state.", "The crystal's strongest bonds, judged by their lengths, formed layers before its relaxation, and now form a three-dimensional network."]}, "run_times": {"this_property": ["r²SCAN single point, 2 runs (3 atoms): 5 s (108 k-points) and 28 s (2,916 k-points) on 4 vCPUs (AMD EPYC).", "r²SCAN single point with band energies (3 atoms, 500 k-points, bands at 300 k-points): 18 s on 4 vCPUs (AMD EPYC).", "r²SCAN+SOC single point with band energies, 4 runs (3 atoms, 784 k-points): from 11 s (bands at 58 k-points) to 24 s (bands at 292 k-points) on 16 vCPUs (AMD EPYC), summing to 79 s.", "BoltzTraP2, band interpolation and Boltzmann transport (3 atoms, 12 bands, 794 irreducible k-points): 52 s on 4 vCPUs (AMD EPYC).", "BoltzTraP2, band interpolation and search for valleys (3 atoms, 12 bands, 794 irreducible k-points): 46 s on 4 vCPUs (AMD EPYC).", "Together these used 31 vCPU-minutes."]}}